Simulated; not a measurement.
{"step": "MoOCl4* + Si* → MoOCl3* + SiCl*", "face": "hexagonal MoSi₂(10-11)", "about": "Part of a network of reactions for the thermal atomic layer deposition of MoSi2 on itself. The slab was cut from the crystal at rev-vdW-DF2's lattice (a = 4.612, c = 6.600 Å), and is 6.8 Å thick, with its lowest 45% of atoms held and Si outermost. In rev-vdW-DF2 it had the lowest surface energy, by only 0.7%, of 24 endings of 6 low-index faces that aren't polar, each in its smallest cell, at chemical potentials midway between those of the film's equilibria with its two neighbouring solids. In rev-vdW-DF2's tests of this slab with Cl, CO and an adatom, a finer k-mesh than the energies' moved an energy of adsorption by up to 0.02 eV (1.5%), a wider cell (where the site was the same) by 0.02 eV (1.3%), and more held layers by 0.03 eV (2.0%), where the percentages are of those energies' mean size. The solid MoSi2 of a cycle's reactions is the usual form, against which this one's static energy is +0.028 eV an atom in rev-vdW-DF2. The film is taken to be this form of the crystal, though it may grow in another, or be amorphous.", "method": "Plane-wave PAW DFT in our DFT code. rev-vdW-DF2 made the structures and vibrations, from starts that learned potentials proposed, and r²SCAN+rVV10, optB88-vdW and RPBE are single points on those structures. optB88-vdW is close kin to rev-vdW-DF2, so their agreement shows little, and RPBE has no dispersion, so it binds large fragments too weakly. A star marks what is adsorbed. Each fragment is alone in its cell on a clean face, where a film that grows is crowded and rough. Energies are electronic, with no zero-point energy unless they say so. The slab is Mo18Si42, with its lowest 27 atoms held, in a cell of 1.07 nm² by 22.5 Å, with a dipole correction. Its k-mesh is 2×2 shifted for structures and 3×3 for energies, which are extrapolated from a Gaussian smearing of 0.2 eV. Each energy had a search for lower electronic states. rev-vdW-DF2's also tested for a magnet, and the other methods have spin only where it found one. Wavenumbers are with the slab held still, so by the reduced mass the stretch of a bond to one of its atoms is too low, by up to about half where that atom is much the lighter. Reactants and products are each at their lowest found, and apart, from runs that aren't among those timed here. For a metal complex that any cycle doses, a whole silane, H2, O2, O3 and N2O, that is only among the forms in which it lands from the gas. Atoms count as bonded within 1.22 times the sum of their covalent radii plus 0.1 Å, and hollows of different stacking aren't told apart.", "search": "The learned potential PET-MAD began 18 scans and 40 guesses with the bonds half made, and refined the lowest, which it also tried at 24 other places. Another learned potential climbed from 32 copies of the lowest tops. DFT tried 2 of the lowest paths, and a lower one may exist. Moves between sites and conformers are taken to be faster than the step. One calculator jumped between all these structures, which is the likely cause of any warning on its trajectory's energy.", "known_errors": ["Against 15 barriers of small molecules on Ru, Rh, Ir and NiAl, derived from measurements (three are those of functionals that match molecular beams, one of them RPBE), the mean absolute error was 0.41 eV (46% of the mean size) in rev-vdW-DF2, 0.50 (55%) in r²SCAN+rVV10, 0.35 (39%) in optB88-vdW and 0.16 (18%) in RPBE. On average rev-vdW-DF2 put the 7 from the gas 0.56 eV (77%) too low, the 5 splittings on the surface 0.29 eV (31%) too low and the 3 recombinations 0.28 eV (22%) too high. In rev-vdW-DF2, 29 differences between them of over 0.2 eV (0.87 on average) were 58% off, and 86% had the right sign. So rev-vdW-DF2 missed our pass mark (0.2 eV and 25%, with differences under 50% off and 85% right in sign). RPBE met it. Trends between faces are barely tested. No measured case had a halogen, a precursor or a large ligand, or was on Mo or a silicide.", "In all 26 whole reactions that were checked against tabulated enthalpies (of metal halides, carbonyls and RuO₄), all four methods put the way from the gaseous precursor to the film too far uphill, by a mean 1.6 to 1.9 eV a molecule (47% to 57% of the mean size). Their spread doesn't show this error, and how it's shared among the steps is unknown.", "A random 162 steps were searched again on PET-MAD alone, about three times as hard and from another seed. In rev-vdW-DF2 its top was over 0.1 eV lower (about 14% of a typical barrier) in 24, and that much higher in 11. Only 10 of the lower ones were converged saddles that lead to the products, and those were at most 0.5 eV lower.", "As a test of the program alone, VASP made r²SCAN+rVV10 single points on the same structures for 1099 steps of smaller fragments without spin. Its barriers differed from our DFT code's by a mean 0.004 eV (0.6% of their mean size), and by at most 0.03."], "outcome": "The top is a saddle that was converged on DFT's forces, with a negative curvature along its mode. DFT relaxations from its two sides gave the structures before and after it. Those could stop at 0.05 eV/Å, so either may be a shelf and no true minimum.", "top_above_the_reactants_eV": {"rev-vdW-DF2": 0.71, "r²SCAN+rVV10": 1.05, "optB88-vdW": 0.68, "RPBE": 0.65, "range": "0.40 eV, 52% of their mean size (0.37 eV without RPBE)"}, "reaction_energy_eV": {"rev-vdW-DF2": -0.64, "r²SCAN+rVV10": -0.36, "optB88-vdW": -0.67, "RPBE": -0.74, "range": "0.38 eV, 63% of their mean size (0.31 eV without RPBE)", "signs": "agree"}, "rates": {"about": "By transition-state theory, at kT/h over the highest in free energy of the top and the two sides, with no tunnelling, diffusion or count of equivalent paths. Where two fragments meet, a constant is per site, and is to be multiplied by both coverages. The adsorbate's atoms vibrate harmonically on a rigid slab, with imaginary modes and those under 50 cm⁻¹ raised to that, which understates the entropy of what is loosely bound.", "°C": [200, 300, 400], "forward": {"rev-vdW-DF2_zero_point_change_to_the_top_eV": -0.03, "rev-vdW-DF2_prefactor_over_the_top_at_300_°C_per_s": "2.1e+13", "log10_rate_constant_per_s": {"rev-vdW-DF2": [6.0, 7.3, 8.2], "r²SCAN+rVV10": [2.4, 4.4, 5.7], "optB88-vdW": [6.3, 7.6, 8.5], "RPBE": [6.6, 7.8, 8.7], "range": [4.2, 3.4, 3.0], "range_without_RPBE": [3.9, 3.2, 2.8]}}, "backward": {"rev-vdW-DF2_zero_point_change_to_the_top_eV": -0.02, "rev-vdW-DF2_prefactor_over_the_top_at_300_°C_per_s": "3.3e+12", "log10_rate_constant_per_s": {"rev-vdW-DF2": [-1.7, 0.8, 2.5], "r²SCAN+rVV10": [-2.2, 0.4, 2.2], "optB88-vdW": [-1.6, 0.9, 2.6], "RPBE": [-2.1, 0.4, 2.2], "range": [0.6, 0.5, 0.4], "range_without_RPBE": [0.6, 0.5, 0.4]}}}, "in_rev-vdW-DF2": {"apart": {"MoOCl4*": "Mo to 2 Mo and 2 Si; Cl to 1 Si (×3); O to 1 Mo and 1 Si", "Si*": "Si to 1 Mo and 4 Si", "MoOCl3*": "Mo to 2 Mo and 3 Si; Cl to 1 Si (×2); O to 1 Mo and 1 Si", "SiCl*": "Si to 2 Mo and 3 Si"}, "along_the_path": {"before": {"eV_against_the_top_on_the_structures_mesh": -0.39, "parting_Mo1–Cl3_Å": 2.58, "forming_Cl3–Si7_Å": 3.54, "bonded": "Mo to 2 Mo and 2 Si; Cl to 1 Si (×3); O to 1 Mo and 1 Si; Si to 2 Mo and 2 Si"}, "top": {"eV_against_the_top_on_the_structures_mesh": 0.0, "parting_Mo1–Cl3_Å": 3.66, "forming_Cl3–Si7_Å": 2.68, "bonded": "Mo to 2 Mo and 2 Si; Cl to 1 Si (×3); O to 1 Mo and 1 Si; Si to 2 Mo and 3 Si"}, "after": {"eV_against_the_top_on_the_structures_mesh": -1.38, "parting_Mo1–Cl3_Å": 5.7, "forming_Cl3–Si7_Å": 2.07, "bonded": "Mo to 2 Mo and 3 Si; Cl to 1 Si (×2); O to 1 Mo and 1 Si; Si to 2 Mo and 2 Si"}}, "at_the_top": {"bonds_to_the_slab_Å": {"Mo1–Si(s)": [2.46, 3.17], "Mo1–Mo(s)": [2.83, 3.09], "Cl3–Si(s)": [2.27], "Cl4–Si(s)": [2.24], "Cl5–Si(s)": [2.51], "O6–Si(s)": [1.72], "O6–Mo(s)": [2.12], "Si7–Si(s)": [2.44, 2.6, 2.88], "Si7–Mo(s)": [2.63, 2.67]}, "own_bonds_Å": {"Mo1–Cl2": 2.36, "Mo1–Cl4": 2.51, "Mo1–Cl5": 2.45, "Mo1–O6": 1.99, "Cl3–Si7": 2.68}, "bader_charge_e": -2.22, "bader_charges_e": {"Mo1": 1.28, "Cl2": -0.49, "Cl3": -0.65, "Cl4": -0.64, "Cl5": -0.51, "O6": -1.34, "Si7": 0.12}, "work_function_eV": {"clean": 5.07, "with_it": 5.65}, "d_band_centre_of_the_bonded_atoms_when_clean_eV": -0.19, "moment_of_the_cell_μB": 0.67, "largest_move_of_a_slab_atom_Å": 0.5, "wavenumbers_cm-1": "72i 52 61 73 86 100 119 149 168 173 184 196 214 220 256 261 267 297 333 419 627", "structure_Å": "Mo1 0.00 0.00 1.14; Cl2 -1.02 -0.32 3.24; Cl3 -1.83 -3.09 1.80; Cl4 1.95 -1.11 2.28; Cl5 0.69 2.12 2.17; O6 -1.83 0.42 0.49; Si7 -3.88 -4.22 0.49; Mo(s) 0.53 -1.53 -1.49; Mo(s) -0.90 1.36 -1.16; Si(s) 1.61 0.79 -0.54; Si(s) 2.54 -1.64 0.18; Si(s) -1.58 -2.74 -0.43; Si(s) 0.24 3.44 0.08; Si(s) -3.41 -0.14 0.12; Mo(s) -2.52 -4.92 -1.66; Mo(s) -4.01 -2.14 -1.19; Si(s) -4.69 -6.30 -0.51; Si(s) -6.33 -3.47 0.03"}}, "run_times": ["a search for a fragment's poses with the learned potential PET-MAD (66 atoms): 892 s on 16 vCPUs (Intel Xeon).", "a search for a step's saddles with the learned potential PET-MAD (67 atoms): 1,305 s on 16 vCPUs (AMD EPYC).", "rev-vdW-DF2 search for a saddle and its ends in our DFT code, with the learned potential PET-MAD choosing the steps, 2 runs (67 atoms): 841 to 2,334 s each on 16 vCPUs (AMD EPYC, Intel Xeon).", "rev-vdW-DF2 relaxation of a slab in our DFT code (60 atoms): 35 s on 16 vCPUs (Intel Xeon).", "rev-vdW-DF2 single point on a slab in our DFT code, with a search for lower electronic states, 3 runs (60 to 67 atoms): 17 to 202 s each on 16 vCPUs (AMD EPYC).", "r²SCAN+rVV10 single point on a slab in our DFT code, with a search for lower electronic states, 2 runs (60 to 67 atoms): 61 to 290 s each on 16 vCPUs (AMD EPYC, Intel Xeon).", "optB88-vdW single point on a slab in our DFT code, with a search for lower electronic states, 2 runs (60 to 67 atoms): 101 to 330 s each on 16 vCPUs (Intel Xeon).", "RPBE single point on a slab in our DFT code, with a search for lower electronic states, 2 runs (60 to 67 atoms): 34 to 89 s each on 16 vCPUs (AMD EPYC, Intel Xeon).", "searches for saddles and their ends with a learned potential, and not DFT (67 atoms): 30 s on one shared H100.", "rev-vdW-DF2 force constants of an adsorbate by finite differences in our DFT code, 2 runs (67 atoms): 246 to 276 s each on 16 vCPUs (AMD EPYC)."]}